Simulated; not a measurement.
{"formula": "NiBi", "space_group": "Cmcm", "property": "dilute substitutional solute", "of": {"solute": "Al"}, "method": {"name": "r²SCAN supercell, relaxed in a fixed cell and corrected for its strain", "program": "dft", "known_error": "In pure non-magnetic metals, plain r²SCAN missed 22 measured heats of solution by 0.13 eV on average and up to 0.5, 32 changes of volume by 0.6 Å³ and up to 3.8, with transition metals' the worst, and 18 bindings with a vacancy by 0.07 eV and up to 0.2, and all three heats at saturation were 0.3 to 0.7 eV too high; no compound was checked."}, "notes": ["One atom of Al took the place of one of Bi or Ni in a supercell of 48 atoms that repeats every 10.0 Å, and the atoms were relaxed in the fixed cell. Each of two unlike sites was calculated.", "The values leave out spin–orbit coupling."], "caution": "The crystal's structure or ground state is in some doubt; see the notes after the results.", "values": {"replaces": "Bi", "heat_of_solution_from_its_element_eV": -0.41, "chemical_potential_of_the_replaced_atom_for_that_heat_from_its_element_eV": 0.0, "heat_of_solution_at_saturation_eV": 1.29, "change_of_volume_Å3_per_solute_atom": -8.9}, "structure": {"cell": {"a": 3.721, "b": 10, "c": 4.016}, "sites": [["Ni", "4c", 0, 0.0758, 0.25], ["Bi", "4c", 0, 0.3611, 0.25]], "relaxed_in": "r²SCAN", "starting_structure": "a calculated one from the Materials Cloud three-dimensional crystals database, as copied in the data set Massive Atomic Diversity"}, "ground_state": {"method": "r²SCAN", "program": "dft", "energy_above_hull_meV_per_atom": 139, "magnetic_order": "none"}, "notes_on_the_results": {"notes": ["Its heat of solution on Bi is −0.41 eV, counted from fcc Al (space group Fm-3m), so dissolving it gives off heat. By these energies the host lies above a mixture of other phases, and so can't grow in equilibrium. The conditions that those would set stand in for its growth, with a chemical potential, counted from the element at 0 K, of 0.00 eV for Bi. The heat would be 0.08 eV on Ni. At saturation the heat on Bi is 1.29 eV, with chemical potentials, counted from the elements at 0 K, of −1.70 eV for Al and 0.00 eV for Bi, in equilibrium with elemental Bi, elemental Ni and solid Ni₃Al from the Materials Project. The higher the heat at saturation, the less dissolves. The host lies 139 meV per atom above its competing phases of other formulas, and is taken as level with them for the chemical potentials, which is a convention: setting them by the host and some of those phases could move a heat by many times that much.", "With the Al on Bi, relaxing moves the nearest atoms: 7 Ni by 0.05 to 0.30 Å inwards. The Al ends 0.05 Å off the site, and as nearest neighbours has 7 Ni at 2.49 to 2.85 Å. By the cell's stress and the host's bulk modulus, each atom of Al would shrink the crystal by 8.9 Å³, or 47% of a mean atom's volume. For the fixed cell's strain, 0.02 eV has been taken off its energy there. This state has no moments, and no run started with one on the solute.", "On Ni the Al would change the volume by +11.7 Å³, and has 2 Ni at 2.37 Å and 7 Bi at 2.96 Å.", "No site between the atoms was calculated. Each cell was relaxed again after the Al had been pushed 0.3 Å off its place, so that no symmetry could hold it. That gained no more than 0.02 eV. A lower form may still have been missed. Zero-point motion and the entropy of vibrations are left out.", "The remaining notes are on the crystal's structure and ground state.", "Another structure of this formula, one from the Materials Project in space group P6_3/mmc, lies 115 meV per atom below the crystal."]}, "run_times": {"this_property": ["Choice of a supercell: 3 s on 16 vCPUs (Intel Xeon).", "r²SCAN single point, 3 runs (4 atoms, 2,304 k-points): 29 to 30 s each on 4 vCPUs (Intel Xeon), summing to 88 s.", "r²SCAN single point, 4 runs (48 atoms): from 84 s (3×3×3 k-mesh, spin-polarised) to 3.3 min (192 k-points) on 16 vCPUs, summing to 8.2 min.", "r²SCAN relaxation in a fixed cell, 6 runs (48 atoms, 3×3×3 k-mesh): from 53 s (4 steps) to 2.2 min (6 steps) on 16 vCPUs, summing to 8.2 min.", "Together these used 4.5 vCPU-hours.", "Its runs, timed or not, include those on the perfect crystal, but not any shared ones behind its elements' energies and its competing phases."]}}